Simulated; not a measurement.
{"formula": "NiIr4CuGa2", "space_group": "P4/mmm", "property": "optical response and colour of a metal", "method": {"name": "r²SCAN", "program": "dft", "known_error": "In our tests on 21 metals, its reflectance near 633 nm missed the measured one by 4 percentage points in the median, but by 19 to 28 in copper, TiN and AuAl₂, and in an earlier test by 38 in VN."}, "notes": ["The spectrum is that of independent particles, without local fields or spin–orbit coupling. The free electrons' damping isn't calculated, but taken as 0.1 eV. The transitions between bands are smeared by 0.1 eV, and their lifetimes, which would smooth peaks and dips, are left out.", "A reflectance is a flat surface's at normal incidence, and the colour is that of its mirror reflection in daylight. They and ε are means over polarisations. The film is free-standing and has that mean ε, and the sunlight is AM1.5G. The sphere is far smaller than the wavelength, and a value for a range is a mean over photon energy.", "These are the figures of the magnetic order that is given, and can change much with that order. The plasma energy and colour can be far off if the moments are false.", "The lowest plasmon is taken as the first energy at which ε₁ rises through zero with an ε₂ under 2, or under 5 if that zero is sharp. The strongest peak of energy loss can lie far higher. Over 8 eV ε₁ often grazes zero, so the plasmon can be many eV wide, and another zero could have counted. Its energy hasn't been tested against measurement.", "The remaining notes are on the crystal's structure and ground state.", "r²SCAN can give a metal moments that are too large, or that the real one lacks, and can choose the wrong order."], "structure": {"cell": {"a": 4.216, "c": 5.97}, "sites": [["Ni", "1a", 0, 0, 0], ["Ir", "4i", 0, 0.5, 0.2472], ["Cu", "1d", 0.5, 0.5, 0.5], ["Ga", "1b", 0, 0, 0.5], ["Ga", "1c", 0.5, 0.5, 0]], "relaxed_in": "r²SCAN", "starting_structure": "a calculated one from the Open Quantum Materials Database"}, "values": {"unscreened_plasma_energy_of_free_electrons_eV": 5.44, "least_unscreened_plasma_energy_over_polarisations_eV": 5.29, "polarisation_of_plasmon_and_onset": "none, as they are those of the mean ε", "lowest_plasmon_eV": 20.56, "interband_onset_eV": null, "reflectance_percent": {"450 nm": 53, "550 nm": 55, "633 nm": 54, "650 nm": 54}, "permittivity_at_633_nm": {"ε1": 1.9, "ε2": 22}, "interband_ε2": {"0.5 eV": 30, "0.75 eV": 43, "1 eV": 33, "1.25 eV": 23, "1.5 eV": 22, "2 eV": 22, "3 eV": 15, "5 eV": 7.0}, "colour_CIELAB": {"L*": 79, "a*": -1, "b*": 2, "C*": 2}, "sunlight_absorbed_by_an_opaque_piece_percent": 41, "daylight_through_a_10_nm_film_percent": 21, "width_of_hyperbolic_range_eV": 0.0, "absorption_of_a_small_sphere_in_water_um2_per_um3": {"400 to 700 nm": 14, "700 to 1350 nm": 5.5}, "mean_interband_ε2_from_800_to_2500_nm": 31}, "ground_state": {"method": "r²SCAN", "program": "dft", "energy_above_hull_meV_per_atom": 46, "magnetic_order": "ferromagnetic"}, "notes_on_the_results": {"notes": ["The free electrons' plasma energy is 5.44 eV (5.5 across c and 5.3 along c). The mean ε₁ first rises through zero at 1.45 eV, but with an ε₂ of 22 that is too damped to count as a plasmon. The lowest zero that is sharp, or has little loss, is the plasmon at 20.56 eV.", "Up to 8 eV, the mean ε₂ of the transitions between bands has local peaks of 43 at 0.8 eV and 8.2 at 6.8 eV. It is already over 1 at 0.3 eV, the lowest energy that is looked at, so no onset is given. A clear window, in which it stays under 1 just above the plasmon, is looked for only where the plasmon lies under 5 eV.", "The absorption of a small sphere of it in water has no strong, clear peak between 0.5 and 5 eV, but rises to 68 μm² per μm³ by 5 eV. The sphere's plasmon needs ε₁ near −3.5 and a small ε₂.", "From 1.42 eV to 1.75 eV, ε₁ is negative for one polarisation and positive for another, and that is the widest of several such stretches. But to count as hyperbolic it has to be larger in size than ε₂ in both, and no such range is 0.05 eV wide. Within that stretch it comes nearest at 1.47 eV, where ε is 1.8 + 22i across c and −1.6 + 23i along c."]}, "run_times": {"this_property": ["r²SCAN single point with independent-particle optics (8 atoms, 1,152 k-points, 288-point k-mesh for the optics, 127 bands, k·p interpolation between the k-points, spin-polarised): 57 s on 16 vCPUs (AMD EPYC)."]}}